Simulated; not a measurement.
{"formula": "Y3Mn2C6", "space_group": "P6_3/m", "property": "magnetic moments under pressure", "method": {"name": "r²SCAN, from cells of slightly less and more volume with the shape and atoms relaxed, at 0 K", "program": "dft", "known_error": "In our tests of r²SCAN on three strongly magnetic metals, the net moment's fall with pressure was within 12% of the measured one in two of them, but three times too small in YFe₂, and in 29 crystals whose d ln m/d ln V was 1 or more, another meta-GGA found no magnetic order in half, and typically differed by a factor of two in the rest."}, "notes": ["The remaining notes are on the crystal's structure and ground state.", "r²SCAN can give a metal moments that are too large, or that the real one lacks, and can choose the wrong order."], "structure": {"cell": {"a": 8.104, "c": 4.984}, "sites": [["Y", "6h", 0.3794, 0.0637, 0.25], ["Mn", "2b", 0, 0, 0], ["Mn", "2c", "1/3", "2/3", 0.25], ["C", "6h", 0.0341, 0.8056, 0.25], ["C", "6h", 0.1359, 0.7139, 0.25]], "relaxed_in": "r²SCAN", "starting_structure": "a guess, made by putting other elements into another crystal's structure, and relaxing or resizing it with learned potentials"}, "values": {"log_moment_slope_with_log_volume": 1.85, "hydrostatic_bulk_modulus_GPa": 140}, "ground_state": {"method": "r²SCAN", "program": "dft", "energy_above_hull_meV_per_atom": 15, "magnetic_order": "ferromagnetic"}, "notes_on_the_results": {"notes": ["With 2% less and more volume (steps of 0.02 in ln V), and the shape and atoms relaxed, in the same magnetic order, the pressure changes by +2.94 and −2.65 GPa, which is a bulk modulus of 140 GPa. Each 1% of volume changes a by 0.32% and c by 0.36%.", "The integral of the spin density's size, which is 0.47 μB per atom, changes by −3.67% when squeezed and by +3.75% when stretched, so d ln m/d ln V is 1.85. The net moment changes by −0.064 and +0.069 μB per formula unit."]}, "run_times": {"this_property": ["r²SCAN relaxation in a fixed cell, 5 runs (22 atoms, 360 k-points, spin-polarised): from 27 s (1 step) to 71 s (4 steps) on 16 vCPUs (AMD EPYC), summing to 4.2 min."]}}